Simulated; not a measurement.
{"material": "amorphous SiO₂/largely crystalline HfO₂ with an oxide layer of 75% Yb and 25% Ta", "family": "dipole layers between amorphous silica and largely crystalline hafnia", "design": {"dopant": "Yb", "codopant": "Ta", "share": 25}, "added_cations_1e14_per_cm2": {"Ta": 1.81, "Yb": 5.44}, "method": "Learned potentials made this structure. NEP89 quenched the two films, and PET-MAD relaxed them, and then, with every mass set to 25 u, melted the middle of the stack at 5000 K, held it at 3200 K for 4.5 ps, cooled it to 1400 K in 9 ps and then to 100 K, and relaxed it. r²SCAN in VASP at 420 eV (PAW, Γ point, dipole correction) then relaxed it for up to 12 steps, towards 0.12 eV/Å. Atoms tagged 0 stayed where the potentials put them, and those tagged 2 moved as one body. A threshold shift is the vacuum step of a blank, which is the same stack with a layer of HfO₂, less this stack's. The learned potential is poor for open 4f shells, so it melted Lu in place of Yb, and only the DFT relaxation tells the two apart. There Yb is trivalent, with its 4f electrons held in the core, so their levels are left out of the gap. Our DFT code has no PAW file of Eu, Gd or Yb with 4f in the core, so VASP calculated these cells. The undoped ones are our DFT code's.", "check_against_measurements": "This method missed its check: for six elements, differences between mean shifts were 0.32 V off, where 0.25 was allowed and predicting no change gives 0.44. That supports a large change's direction, and not its size. The other quantities are unchecked. No measured shift was compared for Yb.", "limits": "There is no silicon channel, gate metal or fixed charge, and the layer was put at the interface by hand. The potentials have no explicit long-range electrostatics. PET-MAD's energies favour large dipoles more than r²SCAN's do, so it probably exaggerates differences between layers. The slab's free faces can set its gap. The melt's height is fixed by an assumed volume for each oxide, which the added thickness mostly repeats.", "note": "This is one small glass. Its step scatters from glass to glass by 0.6 to 1.2 V, depending on the layer, so only the mean of many is a prediction. A state's shares are of its weight inside VASP's PAW spheres, and another division would give other shares.", "zero_of_the_shifts": "The blank only adds HfO₂ to HfO₂, which should shift nothing, yet its vacuum step lies 0.26 ± 0.05 V from that of the stack with no layer, for an unknown cause. So the zero of these shifts is unsure by about that much, and those from the blank were mostly more negative than the measured ones.", "threshold_shift_of_all_cells_V": {"mean": 0.003, "standard_error": 0.075, "cells": 128, "mean_from_the_stack_with_no_layer": 0.268}, "r2SCAN": {"vacuum_step_hafnia_less_silica_eV": -0.996, "slab_gap_eV": 3.814, "highest_filled_state_shares": {"Si": 0.01, "O": 0.91, "Hf": 0.0, "Ta": 0.0, "Yb": 0.08}, "lowest_empty_state_shares": {"Si": 0.01, "O": 0.14, "Hf": 0.08, "Ta": 0.74, "Yb": 0.03}, "threshold_shift_V": -1.406, "largest_force_left_eV_per_angstrom": 0.102, "dopants": {"Ta": {"effective_coordination_number": 5.75, "oxygen_bond_angstrom": 1.995, "share_of_its_oxygens_on_Si": 0.5, "share_of_its_oxygens_on_Hf": 0.6}, "Yb": {"effective_coordination_number": 4.65, "oxygen_bond_angstrom": 2.149, "share_of_its_oxygens_on_Si": 0.64, "share_of_its_oxygens_on_Hf": 0.44}}, "Si_O_Si_bridges": 37, "oxygens_on_one_Si": 22, "O_O_bonds": 0}, "structure_from_the_learned_potentials": {"cell_angstrom": [10.5, 10.5, 29.0], "elements": "Si O O O O O Si Si Si O O Si O O O O Si O Si O O Si Si O O O Si O O Si O O Si Si O Si O Si O O Si Si Si O O O O O Si O O O O O O O O O Si O O O Si O Si O Si O O O Si O Hf Hf Hf O O O O O O O O O O O O Hf Hf Hf O O Hf Hf Hf O Hf Hf O Hf Hf O O O O O Hf O O O Hf Hf O Hf O O O Hf O Hf O O O O O O O O Hf O O O O O O Hf Hf Hf O Hf O O O O Ta O Yb Ta O O O Yb O Yb O Yb Yb O O O O O O Yb O O", "tags": "1110001011101001010110000001010001111000110010010101001010110110100101012222112221122111111211222121212111221111211122122111122222122121222111221111111111111111111111", "positions_angstrom": [[9.513, 6.302, 11.136], [8.906, 5.471, 9.89], [6.995, 0.673, 10.409], [1.648, 9.165, 5.619], [3.771, 7.743, 5.241], [7.476, 1.032, 5.882], [4.431, 0.659, 12.194], [8.667, 5.42, 8.295], [8.491, 7.164, 16.188], [0.98, 4.361, 14.194], [4.492, 1.799, 11.06], [5.131, 8.196, 6.028], [1.089, 1.529, 14.462], [7.151, 5.95, 8.175], [3.136, 3.356, 7.184], [9.95, 7.802, 10.578], [9.757, 3.975, 6.272], [8.666, 6.463, 12.51], [4.71, 3.02, 7.156], [4.632, 4.441, 10.788], [1.541, 4.285, 9.374], [0.182, 9.459, 6.235], [2.316, 7.725, 5.937], [6.136, 0.165, 7.904], [9.752, 8.157, 5.897], [8.655, 4.036, 7.461], [6.038, 0.501, 6.344], [3.1, 0.946, 13.147], [9.465, 2.635, 5.467], [0.72, 3.893, 10.759], [4.958, 1.707, 6.218], [1.26, 6.576, 5.518], [10.224, 6.617, 6.082], [3.77, 8.108, 11.437], [3.174, 5.15, 12.861], [5.362, 3.031, 10.36], [5.929, 1.381, 15.918], [5.891, 5.716, 7.186], [1.317, 1.88, 8.486], [0.708, 3.971, 6.99], [7.123, 10.39, 9.109], [4.656, 5.349, 12.158], [0.189, 0.71, 8.644], [9.818, 6.382, 7.654], [8.692, 9.711, 11.886], [0.458, 9.828, 7.811], [9.933, 0.17, 5.519], [6.859, 3.107, 10.924], [9.016, 1.282, 6.235], [1.807, 3.089, 11.606], [6.062, 6.858, 6.012], [10.27, 0.12, 10.106], [9.345, 1.273, 7.856], [4.539, 5.926, 8.078], [3.55, 7.808, 9.845], [2.402, 7.455, 7.547], [5.714, 0.849, 13.203], [9.585, 5.311, 5.344], [9.984, 1.523, 14.99], [9.892, 3.006, 10.685], [4.741, 8.423, 7.599], [4.386, 9.633, 11.604], [5.809, 0.224, 14.728], [5.104, 2.772, 8.7], [9.326, 9.292, 10.482], [5.697, 9.625, 5.521], [1.774, 3.389, 8.055], [9.536, 7.993, 15.021], [5.662, 4.224, 6.586], [5.856, 4.938, 13.119], [3.788, 7.325, 8.354], [8.224, 9.234, 9.17], [4.522, 4.463, 23.319], [8.022, 9.716, 23.338], [6.272, 1.799, 22.223], [8.022, 0.684, 21.945], [1.456, 7.495, 17.941], [4.528, 2.074, 18.136], [6.274, 8.422, 23.707], [4.523, 3.21, 21.734], [8.026, 8.465, 21.752], [6.232, 2.063, 20.102], [2.774, 4.542, 19.953], [6.27, 5.611, 23.752], [6.269, 0.365, 23.759], [6.203, 4.466, 16.108], [6.319, 7.664, 19.982], [1.026, 8.51, 19.661], [4.43, 8.46, 19.58], [2.287, 3.085, 13.466], [7.96, 10.062, 18.596], [4.522, 0.683, 21.937], [9.697, 0.978, 17.937], [0.934, 3.366, 19.578], [4.522, 9.718, 23.334], [1.022, 0.684, 21.938], [1.022, 4.465, 23.325], [5.931, 5.702, 17.669], [4.524, 8.463, 21.751], [4.481, 3.363, 19.669], [8.021, 4.463, 23.323], [1.311, 6.74, 15.534], [2.772, 0.368, 23.755], [6.344, 4.565, 19.241], [10.486, 9.904, 18.877], [2.871, 1.992, 20.046], [2.774, 7.053, 22.232], [9.769, 3.171, 23.698], [9.731, 1.989, 20.072], [7.384, 7.105, 17.574], [2.695, 5.89, 18.45], [2.876, 0.719, 18.291], [9.775, 8.424, 23.708], [8.176, 8.212, 19.2], [4.131, 4.518, 17.695], [9.5, 7.962, 17.321], [8.023, 5.939, 21.939], [9.771, 1.802, 22.227], [4.342, 9.971, 14.938], [9.774, 7.054, 22.233], [2.774, 5.612, 23.752], [4.425, 7.032, 18.062], [2.787, 7.19, 20.11], [9.79, 7.42, 20.109], [9.721, 4.46, 19.462], [2.773, 3.172, 23.69], [1.018, 3.211, 21.741], [9.773, 0.367, 23.759], [2.772, 1.8, 22.221], [8.022, 3.212, 21.738], [2.006, 9.822, 16.819], [9.772, 5.612, 23.753], [1.024, 5.936, 21.938], [2.678, 9.716, 19.68], [1.023, 8.462, 21.751], [8.12, 3.368, 19.669], [1.022, 9.718, 23.334], [6.273, 7.054, 22.231], [6.271, 3.17, 23.692], [4.678, 2.995, 16.207], [3.953, 3.282, 14.497], [3.076, 1.492, 16.274], [4.524, 5.936, 21.934], [2.772, 8.424, 23.705], [2.545, 0.124, 14.978], [9.846, 2.66, 16.15], [8.393, 1.852, 11.625], [0.68, 8.369, 16.229], [1.061, 1.816, 18.217], [8.046, 2.224, 18.044], [2.428, 7.919, 12.26], [1.557, 6.38, 13.332], [7.051, 9.766, 14.795], [8.113, 8.495, 13.565], [8.93, 5.58, 16.034], [6.366, 0.863, 18.18], [7.412, 5.129, 14.341], [0.401, 5.431, 11.486], [9.022, 1.771, 13.72], [7.226, 7.071, 15.047], [9.874, 0.198, 16.02], [1.331, 4.561, 17.878], [4.768, 9.981, 18.378], [0.221, 4.566, 16.127], [4.865, 6.968, 11.873], [1.372, 9.197, 14.55]]}, "structure_after_r2SCAN": {"cell_angstrom": [10.5, 10.5, 29.0], "elements": "Si O O O O O Si Si Si O O Si O O O O Si O Si O O Si Si O O O Si O O Si O O Si Si O Si O Si O O Si Si Si O O O O O Si O O O O O O O O O Si O O O Si O Si O Si O O O Si O Hf Hf Hf O O O O O O O O O O O O Hf Hf Hf O O Hf Hf Hf O Hf Hf O Hf Hf O O O O O Hf O O O Hf Hf O Hf O O O Hf O Hf O O O O O O O O Hf O O O O O O Hf Hf Hf O Hf O O O O Ta O Yb Ta O O O Yb O Yb O Yb Yb O O O O O O Yb O O", "tags": "1110001011101001010110000001010001111000110010010101001010110110100101012222112221122111111211222121212111221111211122122111122222122121222111221111111111111111111111", "positions_angstrom": [[9.609, 6.278, 11.091], [8.939, 5.456, 9.885], [7.023, 0.629, 10.397], [1.648, 9.165, 5.619], [3.771, 7.743, 5.241], [7.476, 1.032, 5.882], [4.673, 0.669, 12.105], [8.667, 5.42, 8.295], [8.799, 7.169, 16.105], [1.206, 4.345, 14.115], [4.648, 1.851, 11.03], [5.131, 8.196, 6.028], [1.371, 1.526, 14.336], [7.151, 5.95, 8.175], [3.136, 3.356, 7.184], [10.007, 7.79, 10.548], [9.757, 3.975, 6.272], [8.796, 6.416, 12.485], [4.71, 3.02, 7.156], [4.833, 4.5, 10.72], [1.55, 4.304, 9.354], [0.182, 9.459, 6.235], [2.316, 7.725, 5.937], [6.136, 0.165, 7.904], [9.752, 8.157, 5.897], [8.655, 4.036, 7.461], [6.038, 0.501, 6.344], [3.372, 0.976, 13.071], [9.465, 2.635, 5.467], [0.806, 3.874, 10.762], [4.958, 1.707, 6.218], [1.26, 6.576, 5.518], [10.224, 6.617, 6.082], [3.913, 8.143, 11.396], [3.367, 5.181, 12.756], [5.502, 3.061, 10.307], [6.223, 1.419, 15.724], [5.891, 5.716, 7.186], [1.317, 1.88, 8.486], [0.708, 3.971, 6.99], [7.107, 10.335, 9.106], [4.858, 5.404, 12.086], [0.189, 0.71, 8.644], [9.818, 6.382, 7.654], [8.724, 9.69, 11.855], [0.458, 9.828, 7.811], [9.933, 0.17, 5.519], [7.02, 3.087, 10.826], [9.016, 1.282, 6.235], [1.954, 3.096, 11.545], [6.062, 6.858, 6.012], [10.263, 0.112, 10.097], [9.345, 1.273, 7.856], [4.539, 5.926, 8.078], [3.579, 7.824, 9.835], [2.402, 7.455, 7.547], [6.017, 0.817, 13.06], [9.585, 5.311, 5.344], [10.286, 1.523, 14.9], [9.978, 2.988, 10.745], [4.741, 8.423, 7.599], [4.567, 9.655, 11.497], [6.079, 0.218, 14.605], [5.104, 2.772, 8.7], [9.344, 9.265, 10.447], [5.697, 9.625, 5.521], [1.774, 3.389, 8.055], [9.765, 7.991, 14.896], [5.662, 4.224, 6.586], [6.086, 5.023, 13.03], [3.788, 7.325, 8.354], [8.229, 9.188, 9.152], [4.991, 4.551, 23.072], [8.491, 9.804, 23.091], [6.74, 1.887, 21.976], [8.491, 0.772, 21.698], [1.873, 7.486, 17.743], [4.944, 2.133, 17.938], [6.742, 8.509, 23.46], [4.992, 3.298, 21.488], [8.494, 8.553, 21.505], [6.683, 2.153, 19.871], [3.254, 4.606, 19.744], [6.738, 5.698, 23.505], [6.737, 0.452, 23.512], [6.574, 4.374, 15.875], [6.761, 7.766, 19.821], [1.479, 8.532, 19.449], [4.893, 8.499, 19.343], [2.522, 3.093, 13.376], [8.359, 10.135, 18.44], [4.991, 0.771, 21.69], [10.093, 1.0, 17.832], [1.421, 3.388, 19.333], [4.99, 9.805, 23.088], [1.49, 0.772, 21.691], [1.49, 4.552, 23.078], [6.367, 5.727, 17.34], [4.993, 8.551, 21.504], [4.957, 3.443, 19.439], [8.489, 4.551, 23.076], [1.538, 6.719, 15.379], [3.241, 0.455, 23.508], [6.809, 4.626, 18.937], [10.833, 9.879, 18.742], [3.331, 2.063, 19.829], [3.242, 7.141, 21.985], [10.237, 3.259, 23.451], [10.168, 2.065, 19.856], [7.768, 7.165, 17.514], [3.166, 5.93, 18.24], [3.314, 0.757, 18.127], [10.244, 8.511, 23.461], [8.634, 8.304, 19.078], [4.585, 4.578, 17.471], [9.871, 7.96, 17.198], [8.491, 6.026, 21.692], [10.24, 1.89, 21.98], [4.626, 9.95, 14.789], [10.242, 7.142, 21.986], [3.242, 5.7, 23.506], [4.887, 7.058, 17.852], [3.254, 7.245, 19.879], [10.256, 7.432, 19.906], [10.195, 4.45, 19.026], [3.242, 3.26, 23.443], [1.486, 3.299, 21.494], [10.242, 0.454, 23.512], [3.241, 1.888, 21.974], [8.49, 3.299, 21.491], [2.331, 9.836, 16.69], [10.24, 5.7, 23.506], [1.492, 6.024, 21.692], [3.11, 9.746, 19.459], [1.491, 8.55, 21.504], [8.56, 3.444, 19.414], [1.491, 9.806, 23.087], [6.741, 7.142, 21.984], [6.74, 3.257, 23.445], [4.991, 3.031, 16.018], [4.212, 3.326, 14.34], [3.429, 1.504, 16.124], [4.992, 6.024, 21.687], [3.241, 8.512, 23.458], [2.828, 0.131, 14.86], [10.252, 2.658, 16.065], [8.473, 1.768, 11.617], [0.995, 8.386, 16.097], [1.492, 1.779, 18.08], [8.46, 2.256, 17.852], [2.592, 7.954, 12.245], [1.726, 6.368, 13.24], [7.309, 9.753, 14.765], [8.252, 8.433, 13.521], [9.203, 5.578, 15.928], [6.777, 0.931, 17.941], [7.722, 5.103, 14.168], [0.498, 5.425, 11.45], [9.261, 1.773, 13.674], [7.437, 7.012, 15.043], [10.194, 0.191, 15.915], [1.907, 4.507, 17.635], [5.192, 10.031, 18.162], [0.525, 4.608, 16.086], [5.04, 7.024, 11.787], [1.637, 9.207, 14.422]]}, "run_times": ["melt and quench of 2 cells with the learned potential PET-MAD, 64 runs (166 atoms): 2,061 to 5,567 s each on 4 vCPUs (AMD EPYC, Intel Xeon).", "r²SCAN relaxation in VASP, 128 runs (166 atoms): 935 to 7,889 s each on 16 vCPUs (AMD EPYC, Intel Xeon).", "HSE06 single point in VASP, 4 runs (166 atoms): 1,552 to 1,945 s each on 16 vCPUs (AMD EPYC)."]}